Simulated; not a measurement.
{"formula": "TlHgPS4", "space_group": "P2_1/m", "property": "Bader charges", "method": {"name": "r²SCAN+rVV10, with Bader's analysis of the density", "program": "our DFT code", "known_error": "In our tests on over 100 crystals, our DFT code's and VASP's mean charges of an element differed by 0.01 e in the median, and by about 0.3 e at most, in perchlorates, where our DFT code's match a calculation with all the electrons."}, "notes": ["Sites are numbered by element in the order of the structure's list, and are given only where an element's atoms differ by 0.05 e or more.", "A Bader charge is not an oxidation state: in a salt it's usually smaller, and in an alloy it also counts how the atoms share the space.", "Our own script averages the atoms' charges, and gives any maximum of the density on a bond between two like atoms of a non-metal or metalloid to those atoms.", "The values leave out spin–orbit coupling.", "The remaining notes are on the crystal's structure and ground state.", "The gap in r²SCAN+rVV10 is typically 20 to 30% too narrow, by our tests."], "caution": "The crystal's structure or ground state is in some doubt; see the notes after the results.", "structure": {"cell": {"a": 6.111, "b": 6.814, "c": 8.508, "beta": 106.62}, "sites": [["Tl", "2e", 0.2318, 0.25, 0.07], ["Hg", "2e", 0.2307, 0.25, 0.5492], ["P", "2e", 0.8111, 0.25, 0.6994], ["S", "2e", 0.5823, 0.25, 0.4665], ["S", "2e", 0.6675, 0.25, 0.8827], ["S", "4f", 0.0313, 0.0139, 0.7181]], "relaxed_in": "r²SCAN+rVV10", "starting_structure": "a calculated one from the Alexandria database"}, "values": {"mean_charges_e": {"Tl": 0.69, "Hg": 0.68, "P": 1.58, "S": -0.74}, "charges_of_unlike_sites_e": {"S1": -0.64, "S2": -0.91, "S3": -0.7}, "mean_basin_volumes_Å3": {"Tl": 30.5, "Hg": 21.3, "P": 9.8, "S": 27.0}}, "ground_state": {"method": "r²SCAN+rVV10", "program": "our DFT code", "energy_above_hull_meV_per_atom": 38, "magnetic_order": "none"}, "notes_on_the_results": {"notes": ["The remaining notes are on the crystal's structure and ground state.", "The crystal's relaxation moved far from the starting structure.", "The crystal's strongest bonds, judged by their lengths, formed layers before its relaxation, and now form a three-dimensional network."]}, "run_times": {"this_property": ["Our DFT code, r²SCAN+rVV10 single point with Bader charges (14 atoms, 120 k-points): 19 s on 16 vCPUs (Intel Xeon)."]}}